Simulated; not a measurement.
{"fragment": "CH2CH2I", "formula": "C2H4I", "covered_by": "CO*, 10 in the cell, or 9.9 a nm²", "face": "Rh(111)", "about": "Part of a network of reactions for the thermal atomic layer deposition of Rh on itself. The slab was cut from the crystal at rev-vdW-DF2's lattice (a = 3.811 Å), and is 6.6 Å thick, with its lowest 50% of atoms held. In rev-vdW-DF2's tests of this slab with Cl, CO and an adatom, a finer k-mesh than the energies' moved an energy of adsorption by up to 0.01 eV (0.6%), a wider cell (where the site was the same) by 0.04 eV (2.1%), and more held layers by 0.06 eV (3.0%), where the percentages are of those energies' mean size. The clean slab has no moment in rev-vdW-DF2, but r²SCAN+rVV10 has a magnetic state that is 3 meV an atom lower, which isn't used.", "method": "Plane-wave PAW DFT in our DFT code. rev-vdW-DF2 made the structures and vibrations, from starts that learned potentials proposed, and r²SCAN+rVV10, optB88-vdW and RPBE are single points on those structures. optB88-vdW is close kin to rev-vdW-DF2, so their agreement shows little. RPBE has no dispersion, so it binds large fragments too weakly, to the slab and to each other. A star marks what is adsorbed. Energies are electronic, with no zero-point energy unless they say so. PET-MAD ran with D3 dispersion. The slab is Rh64, with its lowest 32 atoms held, in a cell of 1.01 nm² by 25 Å, with a dipole correction. Its k-mesh is 2×2 shifted for structures and 3×3 shifted for energies, which are extrapolated from a Gaussian smearing of 0.2 eV. Each energy had a search for lower electronic states. rev-vdW-DF2's also tested for a magnet, and the other methods have spin only where it found one. In a bond or a structure the slab's atoms are marked (s) and the layer's (l), and z is from the slab's highest atom under the layer alone. Atoms count as bonded within 1.22 times the sum of their covalent radii plus 0.1 Å, and hollows of different stacking aren't told apart. Wavenumbers are with the slab held still, so by the reduced mass the stretch of a bond to one of its atoms is too low, by up to about half where that atom is much the lighter. The layer is held still too, so the stretch of a heavy atom's bond to one of its light atoms can be several times too low. The layer's copies are spectators, and whatever the equation names is added to them. Every structure has that same count, which stay whole on the slab but are arranged anew, and its energy is taken against the layer alone, as its own search arranged it, which needn't be the lowest way. What is added can squeeze the spectators into the rest of a small cell, which can cost more than on a wide face at this coverage. Only a metal atom that is added, bare or in a complex, may bond to spectators, and not if one of its ligands is their like. Any other bond to one counts as another species, and so as another step. Whether such a layer would form, or last at a process's temperature, isn't tested here.", "the_layer_alone_in_rev-vdW-DF2": {"copies_by_their_bonds": {"C to 3 Rh": 6, "C to 2 Rh": 2, "C to 1 Rh": 2}}, "known_errors": ["Against 9 binding energies of H, O and small molecules on Ru, Rh and Ir, derived from measurements, the mean absolute error was 0.33 eV (29% of the mean size) in rev-vdW-DF2, 0.49 (43%) in r²SCAN+rVV10, 0.33 (29%) in optB88-vdW and 0.29 (25%) in RPBE. In rev-vdW-DF2, all of them were too strong. RPBE's error is mostly that of NH₃ and two alkanes, which it binds too weakly or not at all. In rev-vdW-DF2, 7 differences between them of over 0.2 eV (0.61 on average) were 25% off, and 100% had the right sign. So rev-vdW-DF2 missed our pass mark (0.2 eV and 25%, with differences under 50% off and 85% right in sign). Trends between faces are barely tested. No measured case had a halogen, a precursor or a large ligand, or was on Mo or a compound.", "That check is of clean faces. Among spectators only two values were checked, water's binding among O on Ru and CO's barrier to burning among O on Rh (with 0.44 of a layer, against the measured 0.5), and the mean absolute error was 0.18 eV (20% of the mean size) in rev-vdW-DF2, 0.33 (37%) in r²SCAN+rVV10, 0.18 (21%) in optB88-vdW and 0.27 (30%) in RPBE. These are too few for a pass.", "A lower arrangement may exist. A fragment that is no step's reactant has seldom had such a start.", "Of 161 random states and tops on covered faces, a search twice as long from another seed found one lower by over 0.1 eV for 29 (18%), by 1.12 eV at most, and only a higher one for 25. It found one for 1 of the 2 that had none.", "In 14 random cases with no spin in the narrower cells, VASP's r²SCAN+rVV10 gave the saddles' heights over their two ends within 0.008 eV of this program's on average (1.0% of their mean size), and 0.04 eV at worst."], "search": "The learned potential PET-MAD relaxed 72 starts, and then 32 changes to the lowest. Some were set aside, as it broke up (24 starts); it bonded to a spectator (1 start). Another learned potential relaxed the lowest again. DFT relaxed 4 of the proposed structures.", "reaction": "2 CH4(g) + HI(g) → CH2CH2I* + 2.5 H2(g)", "its_energy_eV": {"covered": {"rev-vdW-DF2": 1.5, "r²SCAN+rVV10": 1.37, "optB88-vdW": 1.5, "RPBE": 3.92, "range": "2.55 eV, 123% of their mean size (0.13 eV without RPBE)", "signs": "agree"}}, "in_rev-vdW-DF2": {"bonded": "C to 1 Rh; I to 3 Rh", "bonds_to_the_slab_Å": {"C1–Rh(s)": [2.19], "I7–Rh(s)": [2.7, 2.71, 2.85]}, "own_bonds_Å": {"C1–H2": 1.09, "C1–H3": 1.09, "C1–C4": 1.47, "C4–H5": 1.09, "C4–H6": 1.09, "C4–I7": 2.26}, "bader_charge_e": 0.42, "bader_charges_e": {"C1": -0.12, "H2": 0.07, "H3": 0.07, "C4": -0.13, "H5": 0.09, "H6": 0.09, "I7": 0.35}, "work_function_eV": {"the_layer_alone": 7.07, "with_it": 6.12}, "wavenumbers_cm-1": "94 96 107 176 243 264 295 464 547 791 944 1032 1080 1115 1206 1382 1412 3004 3086 3100 3182", "to_the_nearest_spectators_Å": ["H3–O(l) 2.10", "H2–O(l) 2.10", "C1–C(l) 3.11"], "structure_Å": "C1 0.00 0.00 2.16; H2 0.89 0.60 2.31; H3 -0.90 0.59 2.31; C4 0.01 -1.11 3.13; H5 0.93 -1.21 3.71; H6 -0.90 -1.22 3.72; I7 0.00 -3.14 2.14; Rh(s) 0.01 -0.13 -0.02; Rh(s) 1.37 -2.43 -0.08; Rh(s) 0.01 -4.80 -0.17; Rh(s) -1.35 -2.43 -0.09; O(l) -2.78 1.51 2.51; O(l) 2.78 1.51 2.51; C(l) 0.01 2.99 1.30"}, "notes": ["On the clean face it relaxed to C2H4* + I*."], "run_times": ["a search for a fragment's layers with the learned potential PET-MAD (104 atoms): 1,546 s on 16 vCPUs (AMD EPYC).", "anneals by molecular dynamics, and relaxations with a learned potential, and not DFT (84 atoms): 80 s on one shared H100.", "relaxations with a learned potential, and not DFT, 2 runs (84 to 91 atoms): 2 s each on one shared H100.", "rev-vdW-DF2 relaxation of a slab in our DFT code, 8 runs (84 to 91 atoms): 51 to 156 s each on 16 vCPUs (AMD EPYC, Intel Xeon).", "rev-vdW-DF2 single point on a slab in our DFT code, with a search for lower electronic states, 3 runs (84 to 91 atoms): 80 to 368 s each on 16 vCPUs (AMD EPYC, Intel Xeon).", "a search for a fragment's poses with the learned potential PET-MAD (71 atoms): 422 s on 16 vCPUs (AMD EPYC).", "a search for a fragment's poses among spectators with the learned potential PET-MAD (91 atoms): 449 s on 16 vCPUs (AMD EPYC).", "r²SCAN+rVV10 single point on a slab in our DFT code, with a search for lower electronic states, 2 runs (84 to 91 atoms): 171 to 199 s each on 16 vCPUs (AMD EPYC).", "optB88-vdW single point on a slab in our DFT code, with a search for lower electronic states, 2 runs (84 to 91 atoms): 48 to 83 s each on 16 vCPUs (AMD EPYC).", "RPBE single point on a slab in our DFT code, with a search for lower electronic states, 2 runs (84 to 91 atoms): 43 to 62 s each on 16 vCPUs (AMD EPYC).", "rev-vdW-DF2 force constants of an adsorbate by finite differences in our DFT code, 2 runs (91 atoms): 394 to 1,018 s each on 16 vCPUs (AMD EPYC, Intel Xeon)."]}